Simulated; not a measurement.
{"formula": "Rb2Cu2TiS4", "space_group": "P4_2/mcm", "property": "relaxed structure and ground state", "method": {"name": "rev-vdW-DF2", "program": "VASP 6.6.1", "in_general": "The crystal is relaxed with density functional theory in VASP, a plane-wave PAW code, using rev-vdW-DF2, a nonlocal van der Waals functional, with spin. DFT starts from a learned potential's guess (PET-MAD or PET-OMat) where that lies near the starting structure, and from the starting structure too where the guess goes far. A few collinear magnetic orders are tried wherever a moment survives, and the relaxation keeps the starting symmetry unless such an order lowers it. All this is at 0 K, for perfectly ordered crystals, without zero-point energy, spin–orbit coupling or a Hubbard U. VASP gives the energies, forces and stresses, and our own optimiser moves the atoms and the cell, with the stress corrected for the finite cutoff."}, "structure": {"cell": {"a": 5.576, "c": 13.149}, "sites": [["Rb", "4i", 0.2613, 0.2613, 0], ["Cu", "4e", 0, 0.5, 0.25], ["Ti", "2b", 0, 0, 0.25], ["S", "8o", 0.2391, 0.2391, 0.3478]], "relaxed_in": "rev-vdW-DF2", "starting_structure": "a measured one from the Crystallography Open Database", "before_relaxation": {"space_group": "P4_2/mcm", "cell": {"a": 5.605, "c": 13.154}, "sites": [["Rb", "4i", 0.2631, 0.2631, 0], ["Cu", "4e", 0, 0.5, 0.25], ["Ti", "2b", 0, 0, 0.25], ["S", "8o", 0.2368, 0.2368, 0.348]]}}, "values": {"volume_Å3_per_atom": 22.71, "density_g_per_cm3": 3.85, "formation_energy_eV_per_atom": -1.136, "band_gap_eV": 1.61, "least_direct_gap_eV": 1.87, "magnetic_order": "none"}, "measured": ["Measured at 153 K: a = 5.605 Å and c = 13.154 Å (Huang and Ibers, Inorganic Chemistry, 2001; COD 4319681). The relaxed volume is 1.1% smaller. In the measured cell, the relaxed fractional coordinates put every atom within 0.02 Å of its measured place."], "notes_on_the_results": {"notes": ["Relaxed Rb₂Cu₂TiS₄: space group P4_2/mcm, 18 atoms in the primitive cell, 22.71 Å³ per atom, 3.85 g/cm³", "Neighbours: Rb has 8 S (4 at 3.43 and 4 at 3.44 Å) [RbS₈ cube]. Cu has 4 S at 2.36 Å and 2 Ti at 2.79 Å [CuS₄ tetrahedron, angles 104 to 114°]. Ti has 4 S at 2.28 Å and 4 Cu at 2.79 Å [TiS₄ tetrahedron]. S has 1 Ti at 2.28 Å, 2 Cu at 2.36 Å and 4 Rb (2 at 3.43 and 2 at 3.44 Å). The shortest Rb–Rb distance is 3.76 Å, Rb–Cu 3.83 Å, Rb–Ti 3.88 Å and Cu–Cu 3.94 Å.", "Formation energy: −1.136 eV per atom, from bcc Rb (space group Im-3m), fcc Cu (space group Fm-3m), ω-Ti (space group P6/mmm; rev-vdW-DF2 puts this form 11 meV per atom lower than hcp Ti) and orthorhombic S₈ (space group Fddd).", "Magnetism: no moments survive from a start with parallel spins.", "Band gap (rev-vdW-DF2): 1.61 eV, indirect, from M to Γ. The least direct gap is 1.87 eV, at X."]}, "run_times": {"this_calculation": ["VASP, rev-vdW-DF2 single point, 2 runs (18 atoms): 88 s (64 k-points) and 1.8 min (16 k-points, spin-polarised, light settings) on 32 vCPUs (AMD EPYC).", "The learned potential PET-OMat, finite-difference Hessian to precondition DFT's relaxation (18 atoms): 9 s on 4 vCPUs (Intel Xeon).", "VASP, rev-vdW-DF2 relaxation (18 atoms, 16 k-points, 5 steps): 3.0 min on 32 vCPUs (AMD EPYC).", "VASP, rev-vdW-DF2 single point with band energies (18 atoms, 32 k-points, bands at 34 k-points): 2.3 min on 32 vCPUs (AMD EPYC).", "Together these used 4.6 vCPU-hours."]}}